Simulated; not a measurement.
{"material": "YZn₃ on Si(110)", "family": "metallic compounds on silicon and germanium", "design": {"semiconductor": "Si", "face": "(110)", "contact": "YZn3"}, "name": "YZn₃ on Si(110)", "semiconductor": "Si", "semiconductor_face": "(110)", "contact": "YZn3", "contact_structure": "relaxed from COD 2106397", "contact_space_group": "Pnma", "spin": "none, so any magnetic order is left out", "terminating_element": null, "segregated_element": null, "method": "Periodic cells of alternating semiconductor and contact, each with two interfaces and its own orientation of the contact, which takes the strain. The learned potential PET-MAD chose each cell's endings and arrangement. Our DFT code then relaxed all but the semiconductor's middle in r²SCAN (PAW, 480 eV). A barrier joins r²SCAN's Fermi level to the bulk's HSE06 band edges through the electrostatic potential in that middle, with spin–orbit coupling in the valence edge. It and the interface energy are means of the cell's two interfaces. The interface energy is against the bulk semiconductor and the strained contact, whose strain energy is the learned potential's, at the chemical potentials given, which are in the middle of any range that is left free, and against the pure element for any added atoms. That with no reservoir has each cell at the potentials that favour it least, of those that the two crystals allow. A relaxation has settled once its forces are under 0.12 eV/Å and the next step promises under 0.03 eV, or once they are under 0.35 eV/Å and two steps have gained under 0.03 eV.", "check_against_measurements": {"summary": "This method failed its comparison with measurements on such contacts. Against published barriers of 12 compound contacts on Si and Ge, half of them sputtered nitrides and most with one reading, it was 0.30 eV off (root mean square). The difference between two contacts was 0.36 eV off, which is worse than the 0.26 eV of predicting none, and had the right sign in only 7 of 18 pairs that differ by 0.2 eV or more. Three of the nitrides, including the worst miss, had an amorphous layer at the interface, which the calculation lacks, but it fails without them too. SiGe and interface energies are unchecked. So these values are this method's, and aren't known to be a real contact's.", "properties": {}}, "notes": ["with one cell, the barrier is that of the arrangement found, and another search could give a different one", "every interface is clean and at 0 K; the search lets the outer 3 to 4 Å of each crystal mix, which for a reactive metal can take up most or all of the contact, as that may be only 11 Å thick", "the search is short and can miss the lowest arrangement, and the barriers have no image lowering or band bending", "the k-mesh is shifted to leave out the zone's centre, so states at a band's very edge aren't sampled; a negative barrier means that the Fermi level lies in the band, and its size is rough", "VASP supplied the band edges' small steps from the k-mesh to the true extrema, and the spin–orbit shift"], "electron_barrier_eV": 0.36, "hole_barrier_eV": 0.76, "hse06_band_gap_eV": 1.12, "interface_energy_J_per_m2": 0.68, "interface_energy_with_no_reservoir_J_per_m2": 0.84, "values_are": "means over the cells", "cells_without_a_result": 0, "barrier_standard_error_eV": 0.14, "barrier_standard_error_is": "from the 0.14 eV by which such a contact's cells usually scatter", "chemical_potentials_against_the_elements_eV": {"Si": 0.0, "Y": -0.83, "Zn": -0.28}, "cells": [{"contact_face": "(001)", "contact_strains_percent": [2.2, -5.3], "area_angstrom2": 83.7, "formula": "Si104Y26Zn72", "electron_barrier_eV": 0.36, "hole_barrier_eV": 0.76, "interface_energy_J_per_m2": 0.68, "k_mesh": [4, 4, 1], "largest_force_eV_per_angstrom": 0.053, "relaxation_settled": true, "thickest_mixed_layer_angstrom": 0.0, "contact_atoms": 98, "contact_atoms_over_3.6_angstrom_from_the_semiconductors": 76, "structure_from_the_learned_potential": {"lattice_angstrom": [[7.693, 0.0, 0.0], [0.0, 10.879, 0.0], [-0.985, -4.598, 45.721]], "species": ["Y", "Y", "Y", "Zn", "Zn", "Zn", "Zn", "Zn", "Zn", "Zn", "Zn", "Zn", "Zn", "Zn", "Zn", "Zn", "Zn", "Zn", "Zn", "Y", "Zn", "Y", "Zn", "Y", "Y", "Si", "Si", "Si", "Si", "Si", "Si", "Si", "Si", "Si", "Si", "Si", "Si", "Si", "Si", "Si", "Si", "Si", "Si", "Si", "Si", "Si", "Si", "Si", "Si", "Si", "Si", "Si", "Si", "Si", "Si", "Si", "Si", "Si", "Si", "Si", "Si", "Si", "Si", "Si", "Si", "Si", "Si", "Si", "Si", "Si", "Si", "Si", "Si", "Si", "Si", "Si", "Si", "Si", "Si", "Si", "Si", "Si", "Si", "Si", "Si", "Si", "Si", "Si", "Si", "Si", "Si", "Si", "Si", "Si", "Si", "Si", "Si", "Si", "Si", "Si", "Si", "Si", "Si", "Si", "Si", "Si", "Si", "Si", "Si", "Si", "Si", "Si", "Si", "Si", "Si", "Si", "Si", "Si", "Si", "Si", "Si", "Si", "Si", "Si", "Si", "Si", "Si", "Si", "Si", "Y", "Y", "Zn", "Y", "Y", "Zn", "Zn", "Zn", "Zn", "Zn", "Zn", "Zn", "Zn", "Zn", "Zn", "Zn", "Zn", "Zn", "Zn", "Zn", "Zn", "Zn", "Y", "Y", "Y", "Y", "Y", "Y", "Zn", "Zn", "Zn", "Zn", "Zn", "Zn", "Zn", "Zn", "Zn", "Zn", "Zn", "Zn", "Zn", "Zn", "Zn", "Zn", "Zn", "Zn", "Y", "Y", "Y", "Y", "Y", "Y", "Zn", "Zn", "Zn", "Zn", "Zn", "Zn", "Zn", "Zn", "Zn", "Zn", "Zn", "Zn", "Zn", "Zn", "Zn", "Zn", "Zn", "Zn", "Y", "Y", "Y"], "cartesian_positions_angstrom": [[6.603, 9.314, -16.844], [3.963, 2.099, -16.745], [1.482, 5.694, -16.678], [3.724, 10.024, -16.715], [6.823, 1.38, -16.652], [1.745, 8.614, -16.643], [1.125, 2.787, -16.604], [4.327, 4.996, -16.59], [6.3, 6.409, -16.556], [1.449, 0.321, -15.825], [6.561, 3.893, -15.804], [3.971, 7.418, -15.752], [5.239, 0.194, -14.891], [0.198, 7.519, -14.748], [2.818, 3.963, -14.59], [5.576, 8.531, -14.127], [7.559, 10.073, -14.092], [5.023, 2.663, -14.02], [0.513, 5.032, -14.0], [2.687, 9.344, -13.894], [2.914, 1.419, -13.846], [0.135, 2.135, -13.8], [2.507, 6.422, -13.617], [5.449, 5.656, -13.631], [5.491, 0.167, -12.062], [2.086, 2.645, -11.688], [3.761, 4.297, -11.688], [0.149, 4.202, -11.658], [0.125, 9.441, -11.672], [5.77, 8.065, -11.647], [5.802, 2.999, -11.612], [1.918, 7.862, -11.539], [3.732, 9.271, -11.195], [0.032, 0.029, -9.729], [1.938, 1.418, -9.669], [5.796, 6.761, -9.666], [0.023, 5.392, -9.622], [3.859, 5.43, -9.62], [5.784, 1.487, -9.619], [1.922, 6.734, -9.521], [3.828, 0.041, -9.516], [7.685, 9.555, -7.755], [5.796, 8.147, -7.736], [1.923, 2.714, -7.702], [3.839, 4.083, -7.696], [1.923, 8.199, -7.689], [0.008, 4.066, -7.685], [3.882, 9.515, -7.646], [5.768, 2.741, -7.648], [5.778, 6.806, -5.784], [5.776, 1.345, -5.755], [1.922, 6.814, -5.774], [1.925, 1.356, -5.774], [0.003, -0.007, -5.788], [0.004, 5.446, -5.77], [3.851, 0.003, -5.745], [3.847, 5.451, -5.772], [0.0, 9.519, -3.846], [0.0, 4.08, -3.846], [3.846, 9.519, -3.846], [3.846, 4.08, -3.846], [1.923, 2.72, -3.846], [1.923, 8.159, -3.846], [5.77, 2.72, -3.846], [5.77, 8.159, -3.846], [1.923, 1.36, -1.923], [1.923, 6.8, -1.923], [5.77, 1.36, -1.923], [5.77, 6.8, -1.923], [3.846, 5.44, -1.923], [3.846, 0.0, -1.923], [0.0, 5.44, -1.923], [0.0, 0.0, -1.923], [3.846, 4.08, 0.0], [3.846, 9.519, 0.0], [0.0, 4.08, 0.0], [0.0, 9.519, 0.0], [5.77, 8.159, 0.0], [5.77, 2.72, 0.0], [1.923, 8.159, 0.0], [1.923, 2.72, 0.0], [5.77, 6.8, 1.923], [5.77, 1.36, 1.923], [1.923, 6.8, 1.923], [1.923, 1.36, 1.923], [0.0, 0.0, 1.923], [0.0, 5.44, 1.923], [3.846, 0.0, 1.923], [3.846, 5.44, 1.923], [0.0, 9.519, 3.846], [0.0, 4.08, 3.846], [3.846, 9.519, 3.846], [3.846, 4.08, 3.846], [1.923, 2.72, 3.846], [1.923, 8.159, 3.846], [5.77, 2.72, 3.846], [5.77, 8.159, 3.846], [1.918, 1.367, 5.787], [1.919, 6.794, 5.771], [5.764, 1.358, 5.745], [5.767, 6.788, 5.771], [3.836, 5.432, 5.784], [3.839, 0.016, 5.755], [0.002, 5.426, 5.773], [-0.004, 0.005, 5.772], [3.847, 9.499, 7.646], [5.734, 2.726, 7.646], [0.0, 4.042, 7.687], [1.913, 8.176, 7.685], [5.776, 8.158, 7.692], [-0.002, 9.528, 7.701], [3.817, 4.092, 7.738], [1.929, 2.684, 7.754], [0.001, 5.508, 9.517], [5.784, 1.319, 9.515], [5.755, 6.806, 9.613], [3.828, 10.754, 9.619], [1.897, 6.853, 9.624], [3.814, 5.482, 9.665], [7.675, 10.823, 9.667], [1.889, 1.33, 9.728], [5.879, 2.976, 11.188], [0.003, 4.381, 11.535], [3.821, 9.242, 11.612], [3.836, 4.177, 11.646], [1.794, 2.798, 11.667], [5.859, 7.935, 11.678], [1.777, 8.043, 11.66], [7.527, 9.591, 11.685], [4.128, 1.197, 12.065], [4.157, 6.592, 13.627], [7.095, 5.828, 13.609], [1.782, 10.117, 13.79], [6.918, 2.906, 13.891], [6.688, 10.832, 13.843], [1.399, 7.217, 14.005], [4.582, 9.582, 14.026], [2.045, 2.174, 14.092], [4.026, 3.716, 14.129], [6.79, 8.287, 14.598], [1.712, 4.728, 14.743], [4.366, 1.175, 14.887], [5.633, 4.833, 15.748], [3.043, 8.358, 15.801], [0.462, 1.047, 15.822], [3.299, 5.84, 16.545], [0.78, 9.456, 16.589], [5.273, 7.253, 16.588], [0.164, 3.629, 16.643], [2.775, -0.011, 16.65], [5.877, 2.222, 16.71], [0.43, 6.55, 16.68], [5.64, 10.15, 16.746], [3.003, 2.933, 16.842], [0.461, 1.104, 18.812], [3.028, 8.355, 18.789], [5.601, 4.736, 18.778], [5.299, 1.822, 19.085], [0.175, 9.056, 18.994], [2.742, 5.431, 18.978], [3.313, 0.396, 19.056], [5.871, 7.661, 19.0], [0.751, 4.024, 19.04], [3.024, 2.916, 19.832], [5.594, 10.18, 19.798], [0.466, 6.546, 19.763], [1.734, 10.162, 20.857], [4.307, 6.541, 20.826], [6.879, 2.928, 20.87], [7.15, 0.403, 21.655], [2.03, 7.65, 21.634], [4.596, 4.025, 21.644], [1.455, 1.809, 21.669], [4.026, 9.063, 21.644], [6.59, 5.443, 21.627], [4.306, 1.102, 21.889], [6.881, 8.36, 21.844], [1.745, 4.738, 21.848], [1.74, 10.17, 23.873], [4.314, 6.549, 23.828], [6.876, 2.914, 23.87], [4.019, 3.625, 24.07], [6.586, 0.0, 24.082], [1.465, 7.246, 24.06], [2.024, 2.207, 24.095], [4.589, 9.466, 24.079], [7.159, 5.842, 24.054], [4.308, 1.109, 24.89], [6.882, 8.368, 24.86], [1.737, 4.722, 24.849], [0.458, 1.104, 25.956], [3.022, 8.35, 25.921], [5.591, 4.735, 25.886], [0.748, 9.473, 26.717], [3.316, 5.829, 26.631], [5.874, 2.218, 26.734], [2.744, -0.011, 26.721], [5.302, 7.254, 26.665], [0.17, 3.626, 26.683], [3.02, 2.914, 26.938], [5.593, 10.175, 26.928], [0.467, 6.546, 26.906]]}, "structure_relaxed_in_r2scan": {"lattice_angstrom": [[7.693, 0.0, 0.0], [0.0, 10.879, 0.0], [-0.95, -4.614, 45.769]], "species": ["Y", "Y", "Y", "Zn", "Zn", "Zn", "Zn", "Zn", "Zn", "Zn", "Zn", "Zn", "Zn", "Zn", "Zn", "Zn", "Zn", "Zn", "Zn", "Y", "Zn", "Y", "Zn", "Y", "Y", "Si", "Si", "Si", "Si", "Si", "Si", "Si", "Si", "Si", "Si", "Si", "Si", "Si", "Si", "Si", "Si", "Si", "Si", "Si", "Si", "Si", "Si", "Si", "Si", "Si", "Si", "Si", "Si", "Si", "Si", "Si", "Si", "Si", "Si", "Si", "Si", "Si", "Si", "Si", "Si", "Si", "Si", "Si", "Si", "Si", "Si", "Si", "Si", "Si", "Si", "Si", "Si", "Si", "Si", "Si", "Si", "Si", "Si", "Si", "Si", "Si", "Si", "Si", "Si", "Si", "Si", "Si", "Si", "Si", "Si", "Si", "Si", "Si", "Si", "Si", "Si", "Si", "Si", "Si", "Si", "Si", "Si", "Si", "Si", "Si", "Si", "Si", "Si", "Si", "Si", "Si", "Si", "Si", "Si", "Si", "Si", "Si", "Si", "Si", "Si", "Si", "Si", "Si", "Si", "Y", "Y", "Zn", "Y", "Y", "Zn", "Zn", "Zn", "Zn", "Zn", "Zn", "Zn", "Zn", "Zn", "Zn", "Zn", "Zn", "Zn", "Zn", "Zn", "Zn", "Zn", "Y", "Y", "Y", "Y", "Y", "Y", "Zn", "Zn", "Zn", "Zn", "Zn", "Zn", "Zn", "Zn", "Zn", "Zn", "Zn", "Zn", "Zn", "Zn", "Zn", "Zn", "Zn", "Zn", "Y", "Y", "Y", "Y", "Y", "Y", "Zn", "Zn", "Zn", "Zn", "Zn", "Zn", "Zn", "Zn", "Zn", "Zn", "Zn", "Zn", "Zn", "Zn", "Zn", "Zn", "Zn", "Zn", "Y", "Y", "Y"], "cartesian_positions_angstrom": [[6.578, 9.33, -16.869], [3.922, 2.123, -16.792], [1.456, 5.699, -16.684], [3.709, 10.038, -16.717], [6.762, 1.402, -16.635], [1.731, 8.633, -16.652], [1.068, 2.772, -16.658], [4.307, 5.026, -16.613], [6.275, 6.415, -16.574], [1.433, 0.351, -15.807], [6.554, 3.908, -15.796], [3.942, 7.459, -15.772], [5.198, 0.218, -14.879], [0.172, 7.559, -14.753], [2.802, 3.979, -14.59], [5.533, 8.565, -14.138], [7.526, 10.101, -14.084], [5.041, 2.692, -14.047], [0.484, 5.054, -13.987], [2.67, 9.409, -13.897], [2.922, 1.442, -13.864], [0.137, 2.142, -13.802], [2.453, 6.493, -13.728], [5.392, 5.701, -13.704], [5.483, 0.175, -12.061], [2.097, 2.64, -11.685], [3.804, 4.251, -11.68], [0.161, 4.2, -11.659], [0.116, 9.408, -11.66], [5.796, 8.031, -11.65], [5.835, 2.974, -11.595], [1.907, 7.832, -11.584], [3.74, 9.227, -11.201], [0.042, -0.007, -9.729], [1.938, 1.398, -9.677], [5.82, 6.754, -9.656], [0.046, 5.376, -9.62], [3.877, 5.424, -9.636], [5.798, 1.462, -9.61], [1.939, 6.734, -9.54], [3.834, 0.01, -9.522], [7.694, 9.548, -7.749], [5.804, 8.139, -7.732], [1.933, 2.7, -7.706], [3.845, 4.077, -7.706], [1.931, 8.189, -7.698], [0.016, 4.057, -7.685], [3.885, 9.51, -7.648], [5.774, 2.731, -7.648], [5.781, 6.803, -5.782], [5.777, 1.343, -5.754], [1.925, 6.812, -5.779], [1.929, 1.354, -5.774], [0.007, -0.01, -5.788], [0.008, 5.439, -5.774], [3.854, -0.004, -5.746], [3.851, 5.442, -5.78], [0.0, 9.519, -3.846], [0.0, 4.08, -3.846], [3.846, 9.519, -3.846], [3.846, 4.08, -3.846], [1.923, 2.72, -3.846], [1.923, 8.159, -3.846], [5.77, 2.72, -3.846], [5.77, 8.159, -3.846], [1.923, 1.36, -1.923], [1.923, 6.8, -1.923], [5.77, 1.36, -1.923], [5.77, 6.8, -1.923], [3.846, 5.44, -1.923], [3.846, 0.0, -1.923], [0.0, 5.44, -1.923], [0.0, 0.0, -1.923], [3.846, 4.08, 0.0], [3.846, 9.519, 0.0], [0.0, 4.08, 0.0], [0.0, 9.519, 0.0], [5.77, 8.159, 0.0], [5.77, 2.72, 0.0], [1.923, 8.159, 0.0], [1.923, 2.72, 0.0], [5.77, 6.8, 1.923], [5.77, 1.36, 1.923], [1.923, 6.8, 1.923], [1.923, 1.36, 1.923], [0.0, 0.0, 1.923], [0.0, 5.44, 1.923], [3.846, 0.0, 1.923], [3.846, 5.44, 1.923], [0.0, 9.519, 3.846], [0.0, 4.08, 3.846], [3.846, 9.519, 3.846], [3.846, 4.08, 3.846], [1.923, 2.72, 3.846], [1.923, 8.159, 3.846], [5.77, 2.72, 3.846], [5.77, 8.159, 3.846], [1.914, 1.37, 5.787], [1.914, 6.8, 5.773], [5.761, 1.365, 5.745], [5.764, 6.797, 5.779], [3.833, 5.438, 5.781], [3.837, 0.019, 5.752], [-0.003, 5.429, 5.777], [-0.007, 0.008, 5.772], [3.839, 9.51, 7.644], [5.728, 2.732, 7.644], [-0.01, 4.051, 7.695], [1.904, 8.185, 7.681], [5.768, 8.165, 7.702], [-0.012, 9.541, 7.703], [3.81, 4.102, 7.73], [1.921, 2.694, 7.746], [-0.018, 5.51, 9.533], [5.778, 1.351, 9.516], [5.736, 6.817, 9.63], [3.814, 10.777, 9.605], [1.874, 6.868, 9.615], [3.792, 5.49, 9.651], [7.674, 10.844, 9.672], [1.877, 1.368, 9.724], [5.872, 3.016, 11.189], [0.011, 4.41, 11.574], [3.777, 9.269, 11.589], [3.814, 4.211, 11.642], [1.799, 2.834, 11.65], [5.809, 7.99, 11.673], [1.758, 8.044, 11.654], [7.513, 9.602, 11.678], [4.126, 1.193, 12.052], [4.202, 6.554, 13.685], [7.142, 5.765, 13.707], [1.775, 10.112, 13.788], [6.926, 2.848, 13.887], [6.68, 10.812, 13.852], [1.421, 7.199, 13.983], [4.562, 9.562, 14.036], [2.072, 2.151, 14.071], [4.062, 3.69, 14.127], [6.797, 8.274, 14.579], [1.728, 4.693, 14.738], [4.396, 1.157, 14.867], [5.653, 4.8, 15.754], [3.045, 8.348, 15.781], [0.469, 1.022, 15.79], [3.316, 5.841, 16.552], [0.828, 9.479, 16.632], [5.285, 7.228, 16.595], [0.167, 3.62, 16.636], [2.826, -0.027, 16.621], [5.882, 2.217, 16.699], [0.443, 6.552, 16.671], [5.667, 10.132, 16.777], [3.013, 2.924, 16.852], [0.463, 1.105, 18.791], [3.043, 8.351, 18.776], [5.612, 4.731, 18.775], [5.316, 1.799, 19.084], [0.19, 9.028, 19.009], [2.758, 5.411, 18.979], [3.319, 0.411, 19.042], [5.872, 7.673, 19.003], [0.757, 4.034, 19.035], [3.03, 2.915, 19.832], [5.601, 10.174, 19.808], [0.477, 6.538, 19.758], [1.74, 10.16, 20.858], [4.317, 6.538, 20.836], [6.887, 2.928, 20.874], [7.144, 0.414, 21.658], [2.029, 7.663, 21.638], [4.594, 4.038, 21.651], [1.466, 1.792, 21.67], [4.041, 9.048, 21.648], [6.609, 5.422, 21.634], [4.306, 1.105, 21.902], [6.884, 8.351, 21.869], [1.757, 4.736, 21.872], [1.744, 10.177, 23.874], [4.322, 6.544, 23.842], [6.871, 2.912, 23.871], [4.033, 3.61, 24.091], [6.598, -0.014, 24.104], [1.483, 7.234, 24.084], [2.018, 2.226, 24.11], [4.586, 9.48, 24.095], [7.16, 5.857, 24.073], [4.31, 1.109, 24.907], [6.887, 8.367, 24.886], [1.741, 4.721, 24.87], [0.459, 1.11, 25.988], [3.029, 8.353, 25.937], [5.6, 4.734, 25.914], [0.748, 9.497, 26.734], [3.314, 5.848, 26.661], [5.872, 2.236, 26.763], [2.757, -0.026, 26.746], [5.311, 7.236, 26.708], [0.18, 3.613, 26.713], [3.02, 2.916, 26.971], [5.589, 10.176, 26.971], [0.476, 6.542, 26.956]]}}], "notes_on_the_results": {"notes": ["the search could add or remove atoms at the chemical potentials given, as if from a reservoir, and the interface energy includes what that gained; had the two crystals been their only source, with pure elements left over, the same cells would give 0.84 J/m², or less if those elements reacted in turn"]}, "run_times": ["structure search with the learned potential PET-MAD (202 atoms): 1,232 s on 16 vCPUs (AMD EPYC).", "r²SCAN relaxation in our DFT code (202 atoms): 270 s on 16 vCPUs (Intel Xeon).", "r²SCAN single point in our DFT code (202 atoms): 709 s on 60 vCPUs (AMD EPYC)."]}